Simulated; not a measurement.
{"material": "amorphous SiO₂/largely crystalline HfO₂ with an oxide layer of 50% B and 50% Bi", "family": "dipole layers between amorphous silica and largely crystalline hafnia", "design": {"dopant": "Bi", "codopant": "B", "share": 50}, "added_cations_1e14_per_cm2": {"B": 3.63, "Bi": 3.63}, "method": "Learned potentials made this structure. NEP89 quenched the two films, and PET-MAD relaxed them, and then, with every mass set to 25 u, melted the middle of the stack at 5000 K, held it at 3200 K for 4.5 ps, cooled it to 1400 K in 9 ps and then to 100 K, and relaxed it. r²SCAN at 500 eV (PAW, Γ point, dipole correction) then relaxed it for up to 12 steps, towards 0.12 eV/Å. Atoms tagged 0 stayed where the potentials put them, and those tagged 2 moved as one body. The undoped stacks' and crystalline oxides' values were calculated beforehand in the DFT code, with the same PAW files. A threshold shift is the vacuum step of a blank, which is the same stack with a layer of HfO₂, less this stack's.", "check_against_measurements": "This method missed its check: for six elements, differences between mean shifts were 0.32 V off, where 0.25 was allowed and predicting no change gives 0.44. That supports a large change's direction, and not its size. The other quantities are unchecked. No measured shift was compared for B. No measured shift was compared for Bi.", "limits": "There is no silicon channel, gate metal or fixed charge, and the layer was put at the interface by hand. The potentials have no explicit long-range electrostatics. PET-MAD's energies favour large dipoles more than r²SCAN's do, so it probably exaggerates differences between layers. The slab's free faces can set its gap. The melt's height is fixed by an assumed volume for each oxide, which the added thickness mostly repeats.", "note": "This is one small glass. Its step scatters from glass to glass by 0.6 to 1.2 V, depending on the layer, so only the mean of many is a prediction. A state's shares are as the DFT code divides it among the atoms, and another division would give other shares.", "zero_of_the_shifts": "The blank only adds HfO₂ to HfO₂, which should shift nothing, yet its vacuum step lies 0.26 ± 0.05 V from that of the stack with no layer, for an unknown cause. So the zero of these shifts is unsure by about that much, and those from the blank were mostly more negative than the measured ones.", "threshold_shift_of_all_cells_V": {"mean": -0.601, "standard_error": 0.066, "cells": 128, "mean_from_the_stack_with_no_layer": -0.336}, "r2SCAN": {"vacuum_step_hafnia_less_silica_eV": -1.922, "slab_gap_eV": 3.837, "highest_filled_state_shares": {"Si": 0.0, "O": 0.93, "Hf": 0.02, "B": 0.02, "Bi": 0.03}, "lowest_empty_state_shares": {"Si": 0.0, "O": 0.39, "Hf": 0.6, "B": 0.0, "Bi": 0.01}, "threshold_shift_V": 0.396, "largest_force_left_eV_per_angstrom": 0.027, "dopants": {"B": {"effective_coordination_number": 2.95, "oxygen_bond_angstrom": 1.371, "share_of_its_oxygens_on_Si": 0.17, "share_of_its_oxygens_on_Hf": 0.67}, "Bi": {"effective_coordination_number": 3.23, "oxygen_bond_angstrom": 2.137, "share_of_its_oxygens_on_Si": 0.46, "share_of_its_oxygens_on_Hf": 0.46}}, "Si_O_Si_bridges": 42, "oxygens_on_one_Si": 12, "O_O_bonds": 0}, "structure_from_the_learned_potentials": {"cell_angstrom": [10.5, 10.5, 29.0], "elements": "Si Si O O Si O Si O Si Si O O O O O O Si O O Si O O Si O O O O O Si O O O O Si O O Si Si O O Si O Si Si O O Si Si O O O O O O Si O O O O O O O Si O O Si O Si Si O O Si O O O Hf Hf O Hf Hf O Hf Hf O O O O O O Hf O O O O O O O O O Hf Hf O O O Hf Hf O O O Hf O O O O Hf O Hf O O Hf Hf O Hf Hf Hf Hf O O O O O Hf O Hf O O O O O Hf O O O Hf O B O O O O Bi O Bi O B B O O O Bi B O Bi O", "tags": "10101111000111100010000110110000000110011110001110101001110001100001000111221222111212212211122122212112111212222121112212112121112222112121112211111111111111111111", "positions_angstrom": [[0.396, 3.702, 11.546], [3.743, 7.962, 6.13], [8.93, 5.013, 15.178], [6.683, 7.696, 8.025], [9.972, 6.47, 11.767], [1.413, 7.987, 9.388], [6.366, 0.137, 15.576], [2.689, 5.61, 9.144], [7.82, 4.75, 7.183], [2.595, 2.684, 7.459], [5.491, 1.182, 6.296], [2.108, 0.956, 11.77], [3.464, 5.366, 12.965], [5.858, 9.298, 16.32], [6.249, 9.635, 9.925], [7.615, 5.301, 8.701], [2.109, 6.927, 8.439], [10.08, 1.79, 8.296], [6.343, 6.936, 10.415], [6.416, 6.373, 8.909], [4.412, 10.348, 8.258], [3.906, 3.559, 7.778], [4.159, 0.345, 6.722], [7.438, 8.797, 11.995], [4.818, 8.416, 11.787], [9.396, 4.462, 7.02], [4.004, 2.748, 12.539], [4.522, 0.984, 10.675], [6.806, 7.455, 6.413], [1.114, 6.364, 7.307], [6.284, 1.548, 8.793], [2.072, 2.208, 8.896], [2.573, 7.153, 5.278], [4.028, 4.717, 8.899], [5.128, 5.672, 8.246], [0.048, 2.342, 10.699], [10.437, 8.642, 9.436], [6.64, 1.864, 7.227], [7.368, 5.939, 6.158], [6.771, 7.556, 14.288], [3.89, 8.986, 12.959], [10.188, 5.059, 10.948], [7.527, 8.871, 13.595], [9.496, 8.738, 6.485], [3.752, 9.564, 5.83], [1.523, 3.654, 6.786], [3.684, 1.23, 12.039], [0.636, 1.471, 9.462], [4.377, 4.316, 10.463], [0.493, 5.216, 5.09], [8.569, 6.358, 12.552], [6.892, 3.44, 6.95], [10.43, 3.442, 13.076], [9.544, 8.254, 8.046], [1.056, 6.641, 5.715], [9.849, 7.822, 10.749], [9.06, 8.943, 14.091], [0.31, 10.28, 9.702], [3.296, 7.754, 7.694], [2.926, 1.389, 6.569], [8.011, 1.134, 6.83], [2.339, 8.594, 12.62], [3.488, 4.155, 11.861], [10.473, 7.84, 5.533], [5.292, 7.533, 5.797], [9.605, 1.288, 6.802], [10.063, 10.273, 6.42], [5.36, 0.39, 9.448], [0.107, 3.94, 6.082], [7.954, 8.522, 5.943], [10.096, 2.412, 5.693], [6.225, 8.448, 11.005], [3.162, 4.48, 18.586], [0.39, 9.128, 20.084], [1.956, 4.085, 22.093], [8.675, 0.584, 23.475], [9.875, 7.346, 19.68], [4.674, 7.59, 21.9], [3.429, 0.586, 23.484], [6.09, 2.336, 22.374], [8.775, 5.581, 18.948], [1.814, 9.183, 18.549], [2.06, 2.506, 18.414], [9.926, 4.089, 21.889], [0.764, 2.491, 20.204], [9.925, 0.587, 21.893], [4.725, 2.34, 23.851], [6.067, 9.272, 20.122], [4.674, 0.59, 21.897], [0.842, 5.836, 22.375], [3.489, 2.196, 19.768], [9.486, 1.344, 17.606], [1.276, 0.628, 18.618], [9.923, 7.588, 21.89], [1.955, 7.588, 22.095], [5.935, 2.296, 20.316], [9.973, 2.339, 23.849], [7.533, 9.337, 23.899], [7.532, 5.832, 23.904], [5.228, 7.484, 15.97], [6.089, 9.336, 22.377], [0.703, 4.066, 17.972], [6.059, 4.151, 18.3], [2.282, 2.337, 23.91], [6.856, 5.899, 18.302], [9.799, 0.915, 19.57], [3.395, 6.487, 16.168], [2.283, 9.337, 23.909], [2.373, 9.464, 16.67], [3.427, 7.587, 23.486], [7.204, 0.586, 22.083], [4.675, 4.094, 21.899], [1.954, 0.587, 22.096], [3.506, 9.544, 19.654], [0.842, 2.336, 22.378], [3.246, 2.113, 16.827], [2.29, 6.632, 14.074], [5.375, 7.365, 18.058], [9.974, 9.333, 23.849], [8.678, 7.583, 23.476], [9.941, 4.059, 19.713], [7.531, 2.334, 23.898], [4.85, 0.686, 19.755], [4.475, 7.695, 19.767], [0.841, 9.336, 22.378], [2.049, 5.818, 17.535], [7.205, 4.087, 22.084], [6.656, 6.085, 16.305], [8.737, 2.551, 19.835], [7.854, 7.864, 19.263], [7.201, 7.584, 22.091], [3.427, 4.086, 23.486], [9.973, 5.834, 23.846], [8.678, 4.084, 23.474], [0.501, 7.383, 17.945], [4.025, 8.037, 14.284], [4.724, 5.837, 23.861], [6.687, 10.188, 14.037], [2.281, 5.837, 23.906], [4.776, 3.909, 19.733], [4.118, 0.076, 13.119], [5.61, 5.887, 20.195], [4.726, 9.339, 23.855], [6.087, 5.834, 22.382], [2.772, 7.215, 18.921], [1.693, 9.47, 15.506], [0.521, 5.826, 20.295], [7.793, 0.612, 16.174], [1.973, 3.926, 11.393], [5.195, 1.283, 15.578], [0.004, 3.696, 15.171], [1.292, 5.382, 15.479], [7.328, 5.447, 13.933], [5.002, 0.917, 17.859], [7.41, 9.12, 19.605], [8.944, 0.349, 16.876], [1.132, 8.212, 15.108], [0.685, 6.565, 12.857], [8.189, 10.186, 19.572], [0.808, 10.089, 12.733], [4.444, 1.466, 16.726], [9.585, 9.613, 16.933], [9.632, 7.814, 15.835], [1.503, 0.034, 14.69]]}, "structure_after_r2SCAN": {"cell_angstrom": [10.5, 10.5, 29.0], "elements": "Si Si O O Si O Si O Si Si O O O O O O Si O O Si O O Si O O O O O Si O O O O Si O O Si Si O O Si O Si Si O O Si Si O O O O O O Si O O O O O O O Si O O Si O Si Si O O Si O O O Hf Hf O Hf Hf O Hf Hf O O O O O O Hf O O O O O O O O O Hf Hf O O O Hf Hf O O O Hf O O O O Hf O Hf O O Hf Hf O Hf Hf Hf Hf O O O O O Hf O Hf O O O O O Hf O O O Hf O B O O O O Bi O Bi O B B O O O Bi B O Bi O", "tags": "10101111000111100010000110110000000110011110001110101001110001100001000111221222111212212211122122212112111212222121112212112121112222112121112211111111111111111111", "positions_angstrom": [[0.383, 3.747, 11.499], [3.743, 7.962, 6.13], [9.048, 5.019, 15.229], [6.683, 7.696, 8.025], [10.005, 6.496, 11.732], [1.417, 8.006, 9.369], [6.492, 0.315, 15.318], [2.695, 5.616, 9.15], [7.82, 4.75, 7.183], [2.595, 2.684, 7.459], [5.491, 1.182, 6.296], [2.122, 0.963, 11.611], [3.52, 5.399, 12.884], [5.876, 9.519, 16.055], [6.313, 9.639, 9.82], [7.615, 5.301, 8.701], [2.109, 6.927, 8.439], [10.08, 1.79, 8.296], [6.35, 6.933, 10.411], [6.416, 6.373, 8.909], [4.412, 10.348, 8.258], [3.906, 3.559, 7.778], [4.159, 0.345, 6.722], [7.542, 8.827, 11.842], [4.877, 8.532, 11.684], [9.396, 4.462, 7.02], [3.944, 2.762, 12.512], [4.586, 0.987, 10.673], [6.806, 7.455, 6.413], [1.114, 6.364, 7.307], [6.284, 1.548, 8.793], [2.072, 2.208, 8.896], [2.573, 7.153, 5.278], [4.028, 4.717, 8.899], [5.128, 5.672, 8.246], [0.039, 2.366, 10.684], [10.44, 8.656, 9.418], [6.64, 1.864, 7.227], [7.368, 5.939, 6.158], [6.806, 7.698, 14.132], [3.908, 9.057, 12.832], [10.17, 5.095, 10.888], [7.607, 8.962, 13.432], [9.496, 8.738, 6.485], [3.752, 9.564, 5.83], [1.523, 3.654, 6.786], [3.673, 1.257, 11.976], [0.642, 1.481, 9.464], [4.392, 4.292, 10.439], [0.493, 5.216, 5.09], [8.66, 6.413, 12.615], [6.892, 3.44, 6.95], [10.423, 3.519, 13.032], [9.544, 8.254, 8.046], [1.056, 6.641, 5.715], [9.863, 7.846, 10.734], [9.141, 9.041, 13.94], [0.307, 10.291, 9.693], [3.296, 7.754, 7.694], [2.926, 1.389, 6.569], [8.011, 1.134, 6.83], [2.375, 8.639, 12.467], [3.478, 4.17, 11.814], [10.473, 7.84, 5.533], [5.292, 7.533, 5.797], [9.605, 1.288, 6.802], [10.063, 10.273, 6.42], [5.38, 0.383, 9.429], [0.107, 3.94, 6.082], [7.954, 8.522, 5.943], [10.096, 2.412, 5.693], [6.284, 8.475, 10.917], [3.355, 4.664, 18.411], [0.634, 9.334, 19.863], [2.184, 4.294, 21.849], [8.904, 0.792, 23.231], [10.087, 7.555, 19.46], [4.902, 7.798, 21.656], [3.657, 0.795, 23.241], [6.318, 2.544, 22.13], [8.985, 5.775, 18.762], [2.045, 9.381, 18.326], [2.293, 2.697, 18.201], [10.155, 4.297, 21.645], [0.998, 2.684, 19.977], [10.154, 0.795, 21.649], [4.953, 2.548, 23.607], [6.306, 9.471, 19.878], [4.903, 0.798, 21.653], [1.071, 6.045, 22.131], [3.737, 2.37, 19.525], [9.63, 1.485, 17.36], [1.481, 0.828, 18.358], [10.152, 7.796, 21.646], [2.183, 7.796, 21.851], [6.176, 2.505, 20.073], [10.201, 2.547, 23.605], [7.761, 9.546, 23.655], [7.76, 6.04, 23.66], [5.355, 7.665, 15.762], [6.318, 9.545, 22.133], [0.898, 4.229, 17.771], [6.275, 4.352, 18.062], [2.51, 2.545, 23.666], [7.074, 6.1, 18.1], [10.028, 1.103, 19.314], [3.573, 6.595, 16.037], [2.512, 9.545, 23.665], [2.526, 9.611, 16.43], [3.656, 7.795, 23.243], [7.433, 0.794, 21.839], [4.903, 4.302, 21.655], [2.183, 0.795, 21.853], [3.762, 9.767, 19.371], [1.07, 2.544, 22.134], [3.463, 2.346, 16.598], [2.376, 6.705, 13.936], [5.596, 7.573, 17.839], [10.202, 9.541, 23.605], [8.907, 7.791, 23.232], [10.16, 4.255, 19.49], [7.76, 2.542, 23.654], [5.123, 0.891, 19.488], [4.69, 7.906, 19.532], [1.069, 9.544, 22.134], [2.216, 5.996, 17.374], [7.433, 4.295, 21.84], [6.845, 6.27, 16.107], [8.976, 2.737, 19.596], [8.061, 8.045, 19.002], [7.43, 7.792, 21.847], [3.656, 4.294, 23.242], [10.202, 6.042, 23.602], [8.906, 4.292, 23.23], [0.696, 7.589, 17.742], [4.068, 8.11, 14.141], [4.953, 6.045, 23.617], [6.827, 10.346, 13.792], [2.51, 6.045, 23.662], [5.002, 4.107, 19.494], [4.088, 0.135, 13.09], [5.844, 6.089, 19.96], [4.955, 9.547, 23.611], [6.316, 6.042, 22.138], [2.982, 7.421, 18.732], [1.771, 9.593, 15.308], [0.755, 6.037, 20.048], [7.921, 0.727, 15.953], [1.961, 3.977, 11.346], [5.399, 1.537, 15.313], [0.16, 3.764, 15.111], [1.412, 5.518, 15.368], [7.434, 5.463, 13.993], [5.25, 1.176, 17.601], [7.638, 9.299, 19.369], [9.073, 0.474, 16.654], [1.231, 8.313, 14.955], [0.765, 6.589, 12.758], [8.449, 10.342, 19.372], [0.8, 10.101, 12.565], [4.665, 1.714, 16.471], [9.698, 9.734, 16.734], [9.739, 7.927, 15.664], [1.496, 0.141, 14.505]]}, "run_times": ["melt and quench of 2 cells with the learned potential PET-MAD, 64 runs (164 atoms): 2,165 to 8,249 s each on 4 vCPUs (AMD EPYC, Intel Xeon).", "r²SCAN relaxation, 128 runs (164 atoms): 113 to 926 s each on 16 vCPUs (AMD EPYC, Intel Xeon).", "HSE06 single point, 4 runs (164 atoms): 850 to 1,168 s each on 16 vCPUs (Intel Xeon)."]}